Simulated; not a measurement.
{"formula": "Am2O2Cl", "space_group": "P-3m1", "property": "orbital make-up of the electronic states", "method": {"name": "r²SCAN, with Löwdin's projections of the states", "program": "our DFT code", "known_error": "In our tests on 61 crystals, our DFT code and VASP agreed within 0.05 eV on a centre and 1 point on a share nine times in ten, but another choice of orbitals often changes a share by 10 to 60% of itself, and typically moves a centre by 0.1 eV, or by 0.3 for an early metal's d and 0.7 for a metal's p."}, "notes": ["Our DFT code projects the states on free atoms' orbitals, made orthogonal by Löwdin's method, and our own script averages over energy, so counts and shares are approximate.", "A shell's centre is the mean energy of the middle 80% of its filled states, over all its element's atoms, and its marks are the means around their 10% and 90% points. Its count includes its share of the bonds, so a formally empty shell has one too.", "What a shell has below the lowest energy that is counted, as in the 2s bands of N, O and F, is left out, so its count can be short.", "Energies are from the Fermi level, and states are counted down to −12 eV. A shell may have gaps between its marks, so its centre is a mean and needn't be a level. Weight in a distant band can pull a mark far out, and the centre too.", "In reality the 5f states of Am are much changed by spin–orbit coupling and by correlation, which are left out, so their figures are only a rough guide.", "Densities of states are of both spins, and are converged to about 5%, except beside narrow peaks and in dips. Those at the Fermi level are averaged over about 0.1 eV, so beside a steep edge they take in its tail.", "The rest of the states lies in shells that aren't named, such as most elements' outer s, or in no orbital, as between the atoms. Most metals' empty p shells aren't projected on, so their neighbours' counts and shares take in part of that weight.", "The d shell of Am is wide enough to take in part of the neighbours' states, so its weight in the filled states and at the Fermi level can be too high.", "The remaining notes are on the crystal's structure and ground state.", "Nearly all the compounds of Am from which the hull is built are copies of like elements' compounds, so a missing competing phase is likelier than usual.", "A partly filled 5f shell has several states in r²SCAN, and a calculation can end in one that is up to 0.1 eV per atom above the lowest, with another gap and another ranking of the magnetic orders. In our tests, r²SCAN's volumes for metals with moments on americium ran from 4 to 15% too large. In our tests against measurement, r²SCAN bound trivalent americium too weakly, by about 0.8 eV for each Am atom, and tetravalent by 0.4. So it can make americium divalent where it really isn't.", "The ground state's moments on americium are the spins alone, without the orbital moments that spin–orbit coupling brings. In trivalent americium, the usual kind, the orbital moment cancels the spin, so americium may really have no moment.", "DFT can miss strong correlation in the 5f bands of americium, so the real states at the Fermi level may be quite different.", "Without a U, r²SCAN can turn an insulating oxide or halide with moments into a metal.", "r²SCAN can give a metal moments that are too large, or that the real one lacks, and can choose the wrong order."], "caution": "The crystal's structure or ground state is in some doubt; see the notes after the results.", "structure": {"cell": {"a": 3.961, "c": 7.168}, "sites": [["Am", "2d", "1/3", "2/3", 0.3009], ["O", "2d", "1/3", "2/3", 0.6279], ["Cl", "1a", 0, 0, 0]], "relaxed_in": "r²SCAN", "starting_structure": "a guess, made by putting other elements into another crystal's structure, with its cell estimated from like compounds, by learned potentials and a fit to DFT's volumes"}, "values": {"filled_shells": {"Am 6d": {"electrons_per_atom": 1.1, "centre_eV": -5.04, "lower_mark_eV": -6.4, "upper_mark_eV": -2.0}, "Am 5f": {"electrons_per_atom": 6.5, "centre_eV": -0.68, "lower_mark_eV": -1.8, "upper_mark_eV": -0.3}, "O 2p": {"electrons_per_atom": 4.7, "centre_eV": -4.67, "lower_mark_eV": -5.5, "upper_mark_eV": -3.9}, "Cl 3p": {"electrons_per_atom": 5.3, "centre_eV": -5.77, "lower_mark_eV": -6.5, "upper_mark_eV": -4.7}}, "states_at_the_fermi_level_per_eV_per_atom": 1.15, "mean_states_per_eV_per_atom_in_ranges_from_the_fermi_level": {"−1.5 to 0 eV": 1.74, "−0.3 to 0 eV": 1.12, "0 to 0.3 eV": 0.66, "0 to 1.5 eV": 0.14}, "shares_at_the_fermi_level_percent": {"Am 5f": 86, "O 2p": 6, "Am 6d": 5, "Cl 3p": 1, "the rest": 2}, "states_at_the_fermi_level_per_eV_per_atom_of_its_element": {"Am 6d": 0.15, "Am 5f": 2.47, "O 2p": 0.17, "Cl 3p": 0.057}}, "ground_state": {"method": "r²SCAN", "program": "our DFT code", "energy_above_hull_meV_per_atom": 0, "magnetic_order": "ferromagnetic", "kind_of_order_is_decided_in_this_method": false}, "notes_on_the_results": {"notes": ["Within 1.5 eV of the Fermi level the density of states, per eV and atom and averaged over about 0.1 eV, is highest (3.99) at −0.65 eV. It stays above half of that from −0.93 to −0.33 eV. Unaveraged, it is under 0.002, as in a gap or a very light band, from about +0.17 to +0.92 eV.", "The remaining notes are on the crystal's structure and ground state.", "The magnetic order is undecided, since the lowest states are too close to rank with confidence."]}, "run_times": {"this_property": ["Our DFT code, r²SCAN single point with density of states (5 atoms, 500 k-points, 3,249-point k-mesh for the density of states, spin-polarised): 31 s on 16 vCPUs (Intel Xeon)."]}}